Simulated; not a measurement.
{"formula": "Na6ICl5", "space_group": "C2/m", "property": "refractive index and optical absorption", "method": {"name": "r²SCAN+rVV10 by independent particles, moved to HSE06's gap, without excitons, local fields, phonons or spin–orbit coupling", "program": "dft", "known_error": "In our tests on 54 crystals with direct gaps over 1.2 eV, it missed the refractive index measured below the gap by 3% on average, while Abbe numbers were about a quarter too high, and absorption near the edge was often only half the measured."}, "notes": ["If p, d or f levels of I form a band edge, spin–orbit coupling mixes them, which can shrink the spread between polarisations.", "The onsets rest on HSE06's gap, which is too narrow in such halides, and leave out excitons, which lower a real edge and so take back part of that error. In our tests on five, that gap lay from 1.5 eV under the measured edge of absorption to 0.3 above it.", "The remaining notes are on the crystal's structure and ground state.", "The gap of a halide in r²SCAN+rVV10 is typically 25 to 35% too narrow, by our tests.", "With spin–orbit coupling a gap in r²SCAN+rVV10 is usually too narrow, so it needn't be nearer the real one than the gap without."], "caution": "Some of these results are doubtful; see the notes after them.", "structure": {"cell": {"a": 7.023, "b": 12.153, "c": 7.008, "beta": 109.55}, "sites": [["Na", "4i", 0.267, 0, 0.738], ["Na", "8j", 0.2358, 0.3221, 0.7423], ["I", "2a", 0, 0, 0], ["Cl", "2d", 0, 0.5, 0.5], ["Cl", "4g", 0, 0.3336, 0], ["Cl", "4h", 0, 0.1654, 0.5]], "relaxed_in": "r²SCAN+rVV10", "starting_structure": "a calculated one from the Alexandria database"}, "values": {"refractive_index_at_long_wavelengths": 1.65, "electronic_permittivity": 2.72, "refractive_index_at_589_nm": 1.67, "birefringence_at_long_wavelengths": 0.001, "birefringence_at_589_nm": 0.001, "abbe_number": 41, "onset_of_direct_absorption_at_1_per_μm_eV": 5.65, "onset_above_band_gap_eV": 0.1, "onset_of_direct_absorption_at_10_per_μm_eV": 6.9, "direct_absorption_at_589_nm_per_μm": 0, "efficiency_of_an_ideal_solar_cell_0.5_μm_thick_by_direct_absorption_percent": 0.0}, "ground_state": {"method": "r²SCAN+rVV10", "program": "dft", "energy_above_hull_meV_per_atom": 26, "magnetic_order": "none"}, "notes_on_the_results": {"notes": ["Every transition is moved up by 0.52 eV, which makes the least direct gap 5.55 eV, as in HSE06. That is also its band gap.", "The transition across r²SCAN+rVV10's least direct gap, at Γ, is allowed: its Kane energy 2|p|²/m is 1.54 eV, as a mean over polarisations. Another strong transition lies only 0.11 eV higher, and isn't counted.", "Some polarisation reaches 1 per μm at 5.58 eV, and at 5.71 eV all of them do, a spread of 0.13 eV. The first polarisation lies at 49° from c and the last along b, 90° apart.", "Up to 13 eV, the mean ε₂, smoothed by 0.1 eV, has peaks of 5.3 at 9.2 eV and 4.4 at 11.5 eV.", "Spin–orbit coupling, which is left out, narrows the least direct gap by 0.22 eV, and may move the onsets by as much."]}, "run_times": {"this_property": ["HSE06 single point with band energies (12 atoms, 3×3×3 k-mesh, bands at 6 k-points): 27 s on 16 vCPUs (Intel Xeon).", "r²SCAN+rVV10 single point with independent-particle optics (12 atoms, 4×4×4 k-mesh, 106 bands, k·p interpolation between the k-points): 86 s on 4 vCPUs (Intel Xeon).", "r²SCAN+rVV10 single point with independent-particle optics (12 atoms, 4×4×4 k-mesh, 1 k-point for the optics, 31 empty bands): 35 s on 4 vCPUs (Intel Xeon).", "Together these used 15 vCPU-minutes."]}}